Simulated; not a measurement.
{"formula": "BaLaCoNbO6", "space_group": "P1", "property": "refractive index and optical absorption", "method": {"name": "r²SCAN+U by independent particles, moved to HSE06's gap, without excitons, local fields, phonons or spin–orbit coupling", "program": "dft", "known_error": "We have no test on magnets, and in our tests on 54 other crystals with direct gaps over 1.2 eV, it missed the refractive index measured below the gap by 3% on average."}, "notes": ["In a magnet one shift for all transitions is crude, and those within an ion's own shell, which colour many such crystals, are missing. r²SCAN+U misplaces the f levels of La, so the transitions from or to them are unreliable.", "The onsets share the error of HSE06's gap. In our tests on 44 magnetic insulators of 3d metals, HSE06 missed the measured gap, mostly an edge of absorption, by 0.7 eV on average, and was usually too wide.", "The remaining notes are on the crystal's structure and ground state.", "In our tests on oxides, the gap in r²SCAN with a U missed measured ones by 0.5 eV on average, and was about as often too wide as too narrow.", "r²SCAN+U can choose the wrong magnetic order, or give one to a crystal that really has none."], "values": {"refractive_index_at_long_wavelengths": 2.19, "electronic_permittivity": 4.78, "refractive_index_at_589_nm": 2.25, "refractive_index_at_589_nm_by_polarisation": {"at 22° from c": 2.24, "at 37° from a": 2.25, "at 65° from b": 2.27}, "birefringence_at_long_wavelengths": 0.03, "birefringence_at_589_nm": 0.032, "abbe_number": 25, "onset_of_direct_absorption_at_1_per_μm_eV": 3.98, "onset_above_band_gap_eV": 0.28, "onset_of_direct_absorption_at_10_per_μm_eV": 4.4, "direct_absorption_at_589_nm_per_μm": 0, "efficiency_of_an_ideal_solar_cell_0.5_μm_thick_by_direct_absorption_percent": 0.0}, "structure": {"cell": {"a": 5.691, "b": 5.704, "c": 5.729, "alpha": 119.77, "beta": 119.71, "gamma": 90.15}, "sites": [["Ba", "1a", 0, 0, 0], ["La", "1a", 0.4925, 0.5171, 0.0044], ["Co", "1a", 0.2523, 0.7521, 0.5028], ["Nb", "1a", 0.7529, 0.2512, 0.5019], ["O", "1a", 0.0313, 0.4478, 0.496], ["O", "1a", 0.032, 0.505, 0.988], ["O", "1a", 0.4921, 0.97, 0.0157], ["O", "1a", 0.498, 0.0973, 0.5784], ["O", "1a", 0.5379, 0.5172, 0.4672], ["O", "1a", 0.9293, 0.9413, 0.4674]], "relaxed_in": "r²SCAN+U (U = 2.3 eV on Co)", "starting_structure": "a calculated one from the Alexandria database"}, "ground_state": {"method": "r²SCAN+U", "program": "dft", "energy_above_hull_meV_per_atom": 26, "magnetic_order": "antiferromagnetic"}, "notes_on_the_results": {"notes": ["Every transition is moved up by 0.85 eV, which makes the least direct gap 3.81 eV, as in HSE06. The band gap in HSE06 is 3.70 eV, and without phonons nothing is absorbed between the two.", "The transition across r²SCAN+U's least direct gap is forbidden or nearly so: its Kane energy 2|p|²/m is under 0.01 eV. The first transition at that point whose mean Kane energy is 1 eV or more lies 2.02 eV higher.", "The polarisations' onsets lie close together: their spread, from where one reaches 1 per μm to where all do, is 0.07 eV.", "Up to 11 eV, the mean ε₂, smoothed by 0.1 eV, has peaks of 2.0 at 4.7 eV and 7.1 at 6.2 eV."]}, "run_times": {"this_property": ["HSE06 single point with band energies (20 atoms, 32 k-points, bands at 2 k-points, spin-polarised): 2.5 min on 16 vCPUs (AMD EPYC).", "r²SCAN+U single point with independent-particle optics (20 atoms, 180 k-points, 90-point k-mesh for the optics, 199 bands, k·p interpolation between the k-points, spin-polarised): 3.6 min on 16 vCPUs (AMD EPYC).", "r²SCAN+U single point with independent-particle optics (20 atoms, 180 k-points, 1 k-point for the optics, 86 empty bands, spin-polarised): 3.6 min on 16 vCPUs (AMD EPYC).", "Together these used 2.6 vCPU-hours."]}}